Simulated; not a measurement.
{"formula": "SrRhO2", "space_group": "Cmcm", "property": "a calculation that gave no result", "of": {"calculation": "magnetocrystalline anisotropy", "settings": {"functional": "r2SCAN", "self-consistent": false}}, "method": {"name": "magnetocrystalline anisotropy, for the crystal as relaxed in r²SCAN", "program": "dft"}, "notes": ["The remaining notes are on the crystal's structure and ground state.", "Without a U, r²SCAN can turn an insulating oxide or halide with moments into a metal.", "r²SCAN can give a metal moments that are too large, or that the real one lacks, and can choose the wrong order."], "caution": "The crystal's structure or ground state is in some doubt; see the notes after the results.", "structure": {"cell": {"a": 5.582, "b": 8.685, "c": 4.989}, "sites": [["Sr", "4c", 0, 0.3492, 0.25], ["Rh", "4a", 0, 0, 0], ["O", "8g", 0.2391, 0.0984, 0.25]], "relaxed_in": "r²SCAN", "starting_structure": "a calculated one from the Alexandria database"}, "ground_state": {"method": "r²SCAN", "program": "dft", "energy_above_hull_meV_per_atom": 80, "magnetic_order": "ferromagnetic", "kind_of_order_is_decided_in_this_method": false}, "notes_on_the_results": {"notes": ["The anisotropy is not settled, since the spins' response to spin–orbit coupling could not be solved.", "The remaining notes are on the crystal's structure and ground state.", "The magnetic order is undecided, since the lowest states are too close to rank with confidence."]}, "run_times": {"this_calculation": ["r²SCAN single point with force-theorem magnetic anisotropy, stopped by an error (8 atoms, 392 k-points, spin-polarised): 30 s on 16 vCPUs (Intel Xeon)."]}}